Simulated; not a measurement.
{"formula": "Cu3Au", "space_group": "Pm-3m", "property": "the elastic constants, and the bulk, shear and Young's moduli", "method": {"name": "small strains, starting from the crystal as relaxed in PBEsol", "program": "our DFT code", "run_in": "PBEsol", "as_run": ["Our DFT code strained the relaxed crystal, in PBEsol."], "in_general": "The cell is strained slightly along each independent direction, its atoms are relaxed, and the elastic constants are read from the stresses, in the ground state's own method and magnetic order. The moduli are Hill's means for a dense polycrystal at 0 K. They say how a perfect crystal gives at first, and nothing of when it yields or breaks. Our DFT code, VASP or ABINIT gives the forces and stresses, and our own scripts fit the constants to them. Outside our DFT code they also relax the atoms, and they correct VASP's stress for its cutoff."}, "notes": ["Our DFT code strained the relaxed crystal, in PBEsol."], "values": {"bulk_modulus_in_GPa": 171, "shear_modulus_in_GPa": 56, "Young's_modulus_in_GPa": 152}, "structure": {"cell": {"a": 3.713}, "sites": [["Cu", "3c", 0, 0.5, 0.5], ["Au", "1a", 0, 0, 0]], "relaxed_in": "PBEsol", "starting_structure": "a measured one from the Crystallography Open Database"}, "notes_on_the_results": {"notes": ["Elastic constants in GPa (atoms relaxed under strains of about 2%): C₁₁ = 215, C₁₂ = 149, C₄₄ = 80.9.", "A polycrystal, by Hill's mean: bulk modulus 171 GPa, shear modulus 56.4 GPa, Young's modulus 152 GPa, Poisson's ratio 0.35."]}, "run_times": {"this_calculation": ["Our DFT code, PBEsol relaxation in a fixed cell for the elastic constants, 2 runs (4 atoms, 20×20×20 k-mesh, 1 step): 10 to 12 s each on 16 vCPUs (AMD EPYC)."]}}